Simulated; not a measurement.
{"formula": "La2Mo2O7", "space_group": "I4_1/a", "property": "phonon spectrum", "method": {"name": "harmonic phonons by finite displacements in r²SCAN+U", "program": "The DFT code for the forces and phonopy 4.13 for the interpolation, with our own scripts for the force constants and sums", "known_error": "In our tests of r²SCAN on magnetic insulators, mostly with a U, the highest optical frequency at Γ, without any longitudinal shift, was typically 1% from the measured one and at worst 35% (17 crystals), and the entropy, which lacks the spins' part, up to 22% too low (4)."}, "notes": ["The force constants are from frozen waves at 4 distinct wavevectors, on a superlattice that is at least 15 Å across.", "The LO–TO splitting is from Born charges and ε∞ found by perturbation theory with PBEsol+U, on the crystal as relaxed in PBEsol+U, with a U of 4.38 eV on Mo, so the longitudinal modes and the highest frequency are less sure than the rest.", "The sums over the modes are given whether or not the crystal survives to each temperature, and leave out anharmonicity, thermal expansion and the spins' part.", "An instability between the calculated wavevectors could be missed, as could a weak one to a uniform strain.", "The Debye temperature is that of a Debye spectrum with the same mean frequency, and can lie far from the usual one, which rests on the sound waves.", "The dispersion's lines are in the reciprocal axes of the conventional cell, and run from Γ up to the wave that doubles the primitive cell. A point with * is interpolated, which is least sure for the lowest branches, and can make a real mode imaginary. At ζ = 0 the longitudinal modes have their shift for that direction.", "Wavevectors q are in the reciprocal axes of the conventional cell.", "The remaining notes are on the crystal's structure and ground state.", "The gap in r²SCAN+U may be too narrow, but a U on Mo or W can also open a gap in a crystal that is really a metal.", "r²SCAN+U can choose the wrong magnetic order, or give one to a crystal that really has none.", "With a U, an order of the d orbitals can distort a crystal far more than it really does."], "caution": "Some of these results are doubtful; see the notes after them.", "structure": {"origin_choice": 2, "cell": {"a": 7.515, "c": 10.624}, "sites": [["La", "8c", 0, 0, 0], ["Mo", "8d", 0, 0, 0.5], ["O", "4a", 0, 0.25, 0.125], ["O", "8e", 0, 0.25, 0.4219], ["O", "16f", 0.204, 0.0441, 0.6319]], "relaxed_in": "r²SCAN+U (U = 2.7 eV on Mo)", "starting_structure": "a calculated one from the Alexandria database"}, "values": {"has_imaginary_modes": false, "highest_frequency_cm-1": 685, "optical_frequencies_at_gamma_cm-1": [53, 53, 56, 92, 94, 107, 107, 109, 140, 140, 141, 155, 155, 160, 199, 218, 225, 225, 229, 229, 240, 247, 249, 278, 279, 279, 287, 295, 299, 299, 304, 307, 307, 317, 335, 353, 368, 368, 373, 381, 384, 384, 389, 397, 397, 406, 425, 476, 476, 480, 486, 505, 505, 525, 530, 530, 530, 535, 535, 557, 672, 675, 675], "frequencies_at_zone_boundary_cm-1": {"q = (1/2, 0, 1/2)": [56, 63, 67, 74, 76, 96, 105, 117, 119, 126, 134, 140, 149, 164, 176, 177, 183, 184, 187, 207, 211, 224, 226, 234, 239, 249, 256, 258, 265, 273, 284, 292, 295, 312, 325, 326, 330, 339, 346, 363, 371, 380, 383, 384, 387, 391, 391, 400, 403, 414, 452, 457, 505, 520, 523, 528, 532, 532, 538, 546, 552, 561, 621, 675, 676, 678], "q = (1/2, 1/2, 0)": [64, 64, 80, 80, 92, 92, 113, 113, 127, 127, 140, 140, 169, 169, 183, 183, 187, 187, 191, 191, 208, 208, 214, 214, 256, 256, 259, 259, 265, 265, 281, 281, 292, 292, 316, 316, 342, 342, 354, 354, 368, 368, 384, 384, 389, 389, 397, 397, 408, 408, 448, 448, 516, 516, 530, 530, 533, 533, 548, 548, 556, 556, 649, 649, 680, 680], "q = (0, 0, 1)": [66, 66, 84, 84, 86, 86, 113, 113, 128, 128, 136, 136, 167, 167, 185, 185, 187, 187, 193, 193, 208, 208, 214, 214, 250, 250, 257, 257, 264, 264, 276, 276, 299, 299, 333, 333, 343, 343, 362, 362, 370, 370, 382, 382, 389, 389, 394, 394, 395, 395, 453, 453, 513, 513, 523, 523, 530, 530, 549, 549, 557, 557, 649, 649, 682, 682]}, "dispersion_cm-1": {"(ζ, 0, 0)": {"ζ = 0": [0, 0, 0, 53, 53, 56, 92, 94, 107, 109, 116, 140, 141, 145, 155, 159, 160, 199, 218, 225, 225, 229, 238, 240, 247, 249, 278, 279, 281, 287, 295, 299, 299, 304, 307, 314, 317, 335, 353, 368, 373, 381, 384, 384, 385, 389, 397, 406, 425, 455, 476, 480, 486, 505, 505, 525, 530, 530, 530, 532, 535, 557, 622, 672, 675, 675], "ζ = 1/2*": [60, 64, 68, 73, 81, 92, 105, 118, 120, 134, 138, 141, 146, 157, 160, 175, 180, 186, 205, 208, 215, 222, 222, 229, 235, 251, 258, 265, 267, 269, 278, 293, 303, 315, 319, 323, 335, 337, 351, 359, 363, 381, 381, 386, 387, 392, 397, 398, 406, 409, 454, 458, 505, 518, 523, 526, 529, 535, 542, 548, 551, 557, 628, 665, 677, 681], "ζ = 1": [66, 66, 84, 84, 86, 86, 113, 113, 128, 128, 136, 136, 167, 167, 185, 185, 187, 187, 193, 193, 208, 208, 214, 214, 250, 250, 257, 257, 264, 264, 276, 276, 299, 299, 333, 333, 343, 343, 362, 362, 370, 370, 382, 382, 389, 389, 394, 394, 395, 395, 453, 453, 513, 513, 523, 523, 530, 530, 549, 549, 557, 557, 649, 649, 682, 682]}, "(ζ, ζ, 0)": {"ζ = 0": [0, 0, 0, 53, 53, 56, 92, 94, 107, 109, 116, 140, 141, 145, 155, 159, 160, 199, 218, 225, 225, 229, 238, 240, 247, 249, 278, 279, 281, 287, 295, 299, 299, 304, 307, 314, 317, 335, 353, 368, 373, 381, 384, 384, 385, 389, 397, 406, 425, 455, 476, 480, 486, 505, 505, 525, 530, 530, 530, 532, 535, 557, 622, 672, 675, 675], "ζ = 1/4*": [50, 52, 64, 66, 67, 90, 99, 109, 121, 121, 134, 136, 138, 158, 159, 164, 168, 197, 204, 213, 222, 223, 225, 239, 241, 245, 261, 276, 278, 280, 284, 286, 288, 305, 319, 320, 323, 349, 350, 357, 374, 378, 379, 384, 389, 392, 396, 399, 415, 422, 461, 461, 509, 516, 520, 524, 533, 534, 537, 538, 545, 559, 630, 668, 675, 678], "ζ = 1/2": [64, 64, 80, 80, 92, 92, 113, 113, 127, 127, 140, 140, 169, 169, 183, 183, 187, 187, 191, 191, 208, 208, 214, 214, 256, 256, 259, 259, 265, 265, 281, 281, 292, 292, 316, 316, 342, 342, 354, 354, 368, 368, 384, 384, 389, 389, 397, 397, 408, 408, 448, 448, 516, 516, 530, 530, 533, 533, 548, 548, 556, 556, 649, 649, 680, 680]}, "(0, 0, ζ)": {"ζ = 0": [0, 0, 0, 53, 53, 56, 92, 95, 107, 107, 120, 140, 140, 149, 155, 155, 160, 206, 218, 225, 225, 229, 229, 243, 247, 249, 278, 279, 279, 287, 295, 299, 299, 304, 307, 307, 317, 335, 368, 368, 373, 381, 384, 384, 389, 397, 397, 406, 409, 454, 476, 476, 480, 505, 505, 525, 530, 530, 530, 535, 535, 557, 619, 672, 675, 675], "ζ = 1/2*": [46, 46, 65, 65, 68, 92, 96, 107, 117, 117, 138, 138, 140, 155, 155, 163, 174, 200, 205, 205, 214, 226, 226, 237, 245, 251, 262, 262, 269, 269, 277, 302, 305, 305, 323, 323, 328, 344, 364, 367, 367, 382, 382, 383, 385, 394, 394, 395, 403, 420, 460, 460, 507, 513, 513, 526, 530, 530, 542, 543, 543, 560, 624, 668, 678, 678], "ζ = 1": [66, 66, 84, 84, 86, 86, 113, 113, 128, 128, 136, 136, 167, 167, 185, 185, 187, 187, 193, 193, 208, 208, 214, 214, 250, 250, 257, 257, 264, 264, 276, 276, 299, 299, 333, 333, 343, 343, 362, 362, 370, 370, 382, 382, 389, 389, 394, 394, 395, 395, 453, 453, 513, 513, 523, 523, 530, 530, 549, 549, 557, 557, 649, 649, 682, 682]}}, "density_of_states": {"bin_width_cm-1": 40, "percent_of_modes": [0, 7, 6, 8, 7, 9, 9, 7, 7, 13, 3, 3, 3, 12, 0, 1, 3, 1]}, "mean_frequency_cm-1": 319, "mean_frequency_by_element_cm-1": {"La": 132, "Mo": 232, "O": 397}, "debye_temperature_of_the_mean_frequency_K": 612, "widest_gap_cm-1": 58, "branch_groups": [{"branches": 62, "range_cm-1": [0, 561], "kinetic_energy_percent": {"O": 62, "La": 19, "Mo": 19}}, {"branches": 4, "range_cm-1": [619, 685], "kinetic_energy_percent": {"O": 96}}], "zero_point_energy_meV_per_atom": 59.3, "vibrational_free_energy_meV_per_atom": {"50 K": 59, "100 K": 57, "200 K": 47, "298 K": 29, "600 K": -64, "1000 K": -243}, "vibrational_entropy_J_per_K_mol_atoms": {"50 K": 1.5, "100 K": 5.4, "200 K": 14.0, "298 K": 21.3, "600 K": 36.7, "1000 K": 49.0}, "isochoric_heat_capacity_J_per_K_mol_atoms": {"50 K": 3.2, "100 K": 8.5, "200 K": 16.3, "298 K": 20.0, "600 K": 23.5, "1000 K": 24.4}, "isochoric_specific_heat_at_298_K_J_per_g_K": 0.379, "mean_on_site_force_constant_N_per_m": {"La": 198, "Mo": 373, "O": 168}, "rms_displacement_along_one_axis_at_298_K_Å": {"La": 0.079, "Mo": 0.056, "O": 0.078}, "rms_displacement_along_one_axis_at_0_K_Å": {"La": 0.035, "Mo": 0.031, "O": 0.056}, "rms_displacement_by_axis_at_298_K_Å": {"La": {"c": 0.079, "perpendicular to c": 0.08}, "Mo": {"c": 0.056, "perpendicular to c": 0.057}, "O": {"c": 0.079, "perpendicular to c": 0.078}}}, "ground_state": {"method": "r²SCAN+U", "program": "dft", "energy_above_hull_meV_per_atom": 0, "magnetic_order": "ferromagnetic"}, "notes_on_the_results": {"notes": ["The optical frequencies at Γ are without the shift of the longitudinal modes, which takes none above the highest.", "The zone's boundary is listed only where a wave doubles the cell. The softest mode there has 99% of its kinetic energy on La. La moves furthest.", "The forces are those of its calculated ferromagnetic order at 0 K.", "Its d or f orbitals are ordered, and how its modes split depends on which of their states the search found.", "The remaining notes are on the crystal's structure and ground state.", "The crystal's relaxation began in space group Fd-3m with 22 atoms in the primitive cell, and didn't keep that symmetry.", "The gap depends on the magnetic order: on the k-points of the final runs in r²SCAN+U, an order with opposed spins at +16.7 meV per Mo has a gap about 0.3 eV wider than the given order's."]}, "run_times": {"this_property": ["r²SCAN+U single point, 85 runs (spin-polarised): from 28 s (22 atoms, 6×6×6 k-mesh) to 7.2 min (44 atoms, 108 k-points) on 16 vCPUs (AMD EPYC), summing to 6.1 h.", "PBEsol+U single point, 4 runs (22 atoms, spin-polarised): from 9 s to 11 s (both of those: 3×3×3 k-mesh) on 4 vCPUs (AMD EPYC), summing to 38 s.", "PBEsol+U single point (22 atoms, 128 k-points, spin-polarised): 18 s on 16 vCPUs (AMD EPYC).", "PBEsol+U search for the lowest filling of the orbitals, 2 runs (22 atoms, 2×2×2 k-mesh, spin-polarised, light settings): 8 to 77 s each on 4 vCPUs (AMD EPYC).", "PBEsol+U relaxation, 2 runs (22 atoms, spin-polarised): 17 s (5×5×5 k-mesh, 2 steps) and 23 s (4×4×4 k-mesh, 8 steps) on 16 vCPUs (AMD EPYC).", "PBEsol+U single point with band energies, 3 runs (22 atoms, 5×5×5 k-mesh, spin-polarised): from 15 s (bands at 15 k-points) to 27 s (bands at 76 k-points) on 16 vCPUs (AMD EPYC), summing to 63 s.", "PBEsol+U DFPT permittivity and Born charges with their ground state (22 atoms, 75 k-points, 144-point k-mesh for the field's response in a reduced basis, spin-polarised): 6.9 min on 16 vCPUs (AMD EPYC).", "phonopy, phonon spectrum and thermal properties from given force constants (22 atoms): 41 s on 4 vCPUs (Intel Xeon).", "phonopy, phonon density of states from given force constants (22 atoms): 17 s on 4 vCPUs (Intel Xeon).", "phonopy, phonon dispersion from given force constants (22 atoms): 4 s on 4 vCPUs (Intel Xeon).", "Together these used 101 vCPU-hours."]}}